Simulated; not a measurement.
{"formula": "TlFeBr3", "space_group": "Pnma", "property": "band gap", "method": {"name": "HSE06, without phonons or spin–orbit coupling, but for the values that name the coupling", "program": "dft", "known_error": "In our tests on 44 magnetic insulators of 3d metals, HSE06 missed the measured gap, mostly an edge of absorption, by 0.7 eV on average, and was usually too wide."}, "notes": ["Those differ slightly, which adds to the error of any difference between the runs, and can by itself fail a check.", "HSE06's band edges were sought on its k-mesh, at points where the ground state's bands lie at or near their edges, and where its own levels pointed to a narrower gap. So a place that symmetry doesn't fix is usually taken from those bands, and is only rough.", "Excitations within a partly filled d shell can absorb light far below this gap.", "That is with the moments along c, and is only an estimate, since a magnet's band edges may be other states in the two methods.", "Coordinates of k are in the reciprocal axes of the conventional cell.", "The remaining notes are on the crystal's structure and ground state.", "r²SCAN+U+rVV10 can choose the wrong magnetic order, or give one to a crystal that really has none."], "structure": {"cell": {"a": 9.253, "b": 3.98, "c": 14.958}, "sites": [["Tl", "4c", 0.0574, 0.25, 0.1717], ["Fe", "4c", 0.3398, 0.25, 0.9464], ["Br", "4c", 0.2252, 0.25, 0.7929], ["Br", "4c", 0.3256, 0.25, 0.5041], ["Br", "4c", 0.4743, 0.25, 0.1015]], "relaxed_in": "r²SCAN+U+rVV10 (U = 2.5 eV on Fe)", "starting_structure": "a calculated one from the Materials Project"}, "values": {"band_gap_eV": 3.31, "gap_type": "indirect", "valence_top_at": "near k = (0.11, 0, 0)", "conduction_bottom_at": "zone-boundary point k = (0, 0.5, 0.5)", "least_direct_gap_eV": 3.64, "least_direct_gap_at": "zone-boundary point k = (0, 0.5, 0.5)", "band_gap_with_spin_orbit_eV": 3.05, "sizes_of_the_largest_moments_within_atomic_spheres_μB": {"Fe": 3.61}}, "ground_state": {"method": "r²SCAN+U+rVV10", "program": "dft", "energy_above_hull_meV_per_atom": 0, "band_gap_eV": 2.83, "band_gap_with_spin_orbit_eV": 2.57, "magnetic_order": "antiferromagnetic"}, "notes_on_the_results": {"notes": ["The gap with spin–orbit coupling is HSE06's, less the 0.26 eV that the coupling takes from the gap in r²SCAN+U+rVV10 on this structure."]}, "run_times": {"this_property": ["HSE06 single point with band energies (20 atoms, 24 k-points, bands at 5 k-points, spin-polarised): 2.2 min on 32 vCPUs (AMD EPYC).", "PBEsol+U single point, 2 runs (20 atoms, 6 k-points, spin-polarised): 14 to 24 s each on 4 vCPUs (AMD EPYC).", "PBEsol+U search for the lowest filling of the orbitals (20 atoms, 6 k-points, spin-polarised, light settings): 52 s on 4 vCPUs (AMD EPYC).", "HSE06 single point with band energies (20 atoms, 24 k-points, bands at 5 k-points, spin-polarised): 13 min on 32 vCPUs (AMD EPYC).", "Together these used 8.0 vCPU-hours."]}}